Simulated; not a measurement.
{"property": "how strain changes a hop's barrier", "host": "β-Ga2O3", "formula": "Ga2O3", "defect": "an interstitial Cl", "symbol": "Cl_i", "method": "Plane-wave PAW DFT, in a supercell of 170 sites with one k-point away from Γ, Gaussian smearing of 0.01 eV and no symmetry, at 0 K and without vibrations, dispersion or spin–orbit coupling. The starts are the lowest form and the highest saddle of the lowest path for long-range travel that a search with elastic bands had found in r²SCAN, without strain and with an older build. r²SCAN relaxed the atoms to 0.005 eV/Å without strain, and to 0.01 at each strain of the series. The saddle, to twice those forces, came from a minimum-mode search that tested its curvature and order once but not its ends, and was mostly followed by relaxations across that mode and our own Newton steps along it. HSE06 and PBEsol each moved the atoms again, without strain. Each method has its own lattice and elastic constants, and its cutoff's middle is 570 eV in r²SCAN, 510 eV in HSE06 and 510 eV in PBEsol. Each relaxed cell was searched for lower electronic states. A strained one starts from the unstrained structure and magnetic order, so another form may come lower under strain. Dipoles come from the stress less the perfect supercell's, averaged over the defect's own symmetry. Charged formation energies have Kumagai and Oba's correction, with r²SCAN's static permittivity and its slope in the strain. Their dipoles take the band edge's own slope, in place of the program's estimated offset. A barrier is a plain difference of energies.", "known_error": "This kind missed its check against measurements. The main methods missed five measured migration volumes, all small, by 93% of their mean size on average. Only one was in a host with a gap, germanium, where r²SCAN has the right sign but over twice the size. No saddle's anisotropy was checked. A migration volume can depend on the supercell's size, mostly in oxides and Ge. In r²SCAN a larger supercell changed 13 of 77 migration volumes by over 10% and 0.5 Å³, with a median of 19% among those. Ten of them were among the 32 in oxides, and two among the five in Ge.", "definitions": "Strain and stress are positive in tension. The conventional cell's a lies along x and its b in the plane of x and y, and tensors are listed as xx, yy, zz, yz, xz and xy. The elastic dipole is minus the formation energy's slope in the strain, with the atoms' chemical potentials fixed. The relaxation volume is that energy's slope in the pressure, where 1 Å³ is 6.24 meV/GPa. It's the crystal's change of volume at a fixed number of sites. An atom's listed neighbours are only its nearest, and may leave out bonds that are over about a tenth longer. A charged defect's values depend on where its electrons go, and have the Fermi level tied to the valence band's top unless they name the conduction band. Where a strain splits either edge, dipoles and slopes take its mean. The barrier is the saddle's energy over the lowest form's, which needn't lie beside it, and leaves out the defect's formation. The migration dipole is the saddle's less the mean over the lowest form's orientations, and a positive migration volume means that pressure raises the barrier. Under biaxial strain the crystal is a film on the named plane with a free face, and under uniaxial stress a bar along the named direction with free sides, both by linear elasticity.", "notes": ["In its lowest form the added Cl has taken a site of O, and the lattice nearby has made room for the O that it ousted.", "Another form lay within 0.15 eV of the lowest, and could fall below it under strain.", "This charge needn't be the stable one at a given Fermi level.", "Without strain, one such path runs only along one line, or any equivalent one, and the search found none as low that spreads further.", "At a biaxial strain of -2% in r²SCAN, the saddle may have changed its form, as an atom moved 0.36 Å."], "host_crystal": {"space_group": "C2/m", "a_b_c_Å": {"r²SCAN": [12.256, 3.04, 5.809], "HSE06": [12.279, 3.042, 5.808], "PBEsol": [12.279, 3.047, 5.81]}, "β_in_r²SCAN_degrees": 103.8, "volume_per_atom_Å3": {"r²SCAN": 10.51, "HSE06": 10.53, "PBEsol": 10.56}, "bulk_modulus_GPa": {"r²SCAN": 181, "HSE06": 181, "PBEsol": 168}, "elastic_constants_in_r²SCAN_GPa": {"C11": 243, "C12": 126, "C13": 138, "C15": -20, "C22": 355, "C23": 84, "C25": 13, "C33": 355, "C35": 9, "C44": 55, "C46": 19, "C55": 74, "C66": 99}, "band_gap_eV": {"r²SCAN": 3.02, "HSE06": 4.19, "PBEsol": 2.23}, "gap_under_pressure_meV_per_GPa": {"r²SCAN": 45.0, "HSE06": 46.3, "PBEsol": 45.6}}, "lowest_form": {"charge": 1, "net_spin_μB": 0, "structure_in_r²SCAN": {"point_group_within_0.1_Å": "1", "in_words": "One Cl has 3 Ga at 2.27 to 2.46 Å, and lies 0.33 Å from a site of O, which in the perfect crystal has 3 neighbours at a mean 1.91 Å. One O lies between the sites, with 1 O at 1.45 Å and 1 Ga at 1.87 Å. One O has 1 O at 1.45 Å and 2 Ga at 1.92 Å, and lies 0.53 Å from a site of O, which in the perfect crystal has 3 neighbours at a mean 1.91 Å. The host's other largest moves are Ga by 0.52 Å and Ga by 0.44 Å.", "nearest_atoms_Å": ["O 0.55 -0.95 -0.39", "O -0.62 -1.03 0.44", "Cl 0.07 1.98 -0.05", "Ga -0.60 -1.00 -1.85", "Ga -0.64 -2.67 1.44", "Ga -0.73 0.43 1.69", "Ga -0.83 2.05 -2.13", "Ga -0.61 3.71 1.44"]}, "Bader_charges_and_volumes_in_r²SCAN": "Cl -0.64 e and 19.4 Å³; O -0.66 e and 10.6 Å³; O -0.77 e and 9.4 Å³; the perfect host's Ga +1.99 e and 7.7 Å³; the perfect host's O -1.33 e and 12.4 Å³", "elastic_dipole_eV": {"r²SCAN": [17.3, 18.2, 34.3, 0.2, -6.6, -0.5], "HSE06": [17.6, 18.4, 34.8, 0.2, -6.0, -0.5], "PBEsol": [15.9, 16.7, 32.0, 0.1, -6.0, -0.6]}, "relaxation_volume_Å3": {"r²SCAN": 19.4, "HSE06": 19.8, "PBEsol": 19.2}, "relaxation_volume_with_the_Fermi_level_at_the_conduction_band_Å3": {"r²SCAN": 26.6, "HSE06": 27.3, "PBEsol": 26.5}}, "saddle": {"charge": 1, "net_spin_μB": 0, "structure_in_r²SCAN": {"point_group_within_0.1_Å": "m", "in_words": "One Cl lies between the sites, with 1 O at 1.62 Å. One Ga lies between the sites, with 3 O at 1.80 to 1.82 Å and 1 Cl at 2.43 Å. One O has 1 Cl at 1.62 Å and 2 Ga at 1.95 to 1.96 Å, and lies 0.67 Å from a site of O, which in the perfect crystal has 3 neighbours at a mean 1.91 Å. A site of Ga, which in the perfect crystal has 4 neighbours at a mean 1.84 Å, is empty, with 2 O at 1.86 to 1.88 Å and 2 O at 2.07 to 2.08 Å from its middle.", "nearest_atoms_Å": ["Ga 0.47 -0.01 1.43", "O 0.32 0.00 -1.49", "Cl -0.98 0.00 -0.53", "O 1.23 1.52 0.86", "O 1.24 -1.53 0.86", "O -1.22 0.00 2.11", "Ga 0.24 -1.62 -2.56", "Ga 0.23 1.63 -2.57"]}, "Bader_charges_and_volumes_in_r²SCAN": "Cl +0.17 e and 15.9 Å³; Ga +1.93 e and 7.8 Å³; O -0.94 e and 9.6 Å³", "elastic_dipole_eV": {"r²SCAN": [20.5, 10.7, 28.6, 0.0, -7.3, 0.0], "HSE06": [20.4, 10.5, 28.6, 0.0, -7.0, 0.0], "PBEsol": [18.5, 9.2, 26.4, 0.0, -6.8, 0.0]}, "relaxation_volume_Å3": {"r²SCAN": 17.4, "HSE06": 17.4, "PBEsol": 16.8}, "relaxation_volume_with_the_Fermi_level_at_the_conduction_band_Å3": {"r²SCAN": 24.6, "HSE06": 24.8, "PBEsol": 24.1}}, "hop": {"largest_moves_between_its_ends": "Cl by (0.0, 1.5, 0.0) Å", "barrier_eV": {"r²SCAN": 0.28, "HSE06": 0.32, "PBEsol": 0.13}, "migration_dipole_eV": {"r²SCAN": [3.2, -7.5, -5.7, 0.0, -0.7, 0.0], "HSE06": [2.8, -8.0, -6.2, 0.0, -1.0, 0.0], "PBEsol": [2.5, -7.5, -5.6, 0.0, -0.8, 0.0]}, "migration_volume_Å3": {"r²SCAN": -2.0, "HSE06": -2.5, "PBEsol": -2.3}, "slopes_of_the_barrier": {"meV_per_%_of_biaxial_strain": {"(0 0 1)": {"r²SCAN": 9, "HSE06": 15, "PBEsol": 15}}, "meV_per_%_of_strain_under_uniaxial_stress": {"[1 0 0]": {"r²SCAN": -69, "HSE06": -68, "PBEsol": -63}}}, "classical_rates_with_an_assumed_prefactor_of_1e13_per_s": {"at_400_°C": "A method's barrier is under 3 kT, so such a rate doesn't apply.", "at_1000_°C": "A method's barrier is under 3 kT, so such a rate doesn't apply."}}, "agreement_of_the_methods": "Each of the defect's volumes and slopes has 3 methods. Of the 7 that aren't close to zero, they agree on every sign, and their range is a median 3% of the largest size.", "series_in_r²SCAN": {"hydrostatic_pressure": {"volume_change_%": [-1.5, 0.0, 1.5], "pressure_GPa": [2.8, 0.0, -2.63], "lowest_form": {"mean_distance_from_Cl_to_its_3_nearest_Ga_Å": [2.364, 2.373, 2.383]}, "saddle": {"mean_distance_from_Cl_to_its_1_nearest_O_Å": [1.616, 1.619, 1.622]}, "barrier_eV": [0.243, 0.278, 0.312]}, "biaxial_strain_on_(0 0 1)": {"strain_%": [-2.0, -1.0, 0.0, 1.0, 2.0], "stress_GPa": [-6.97, -3.54, 0.0, 3.55, 7.05], "volume_change_per_unit_strain": 1.37, "lowest_form": {"mean_distance_from_Cl_to_its_3_nearest_Ga_Å": [2.375, 2.374, 2.373, 2.374, 2.377]}, "saddle": {"mean_distance_from_Cl_to_its_1_nearest_O_Å": [1.614, 1.616, 1.619, 1.623, 1.627]}, "barrier_eV": [0.218, 0.263, 0.278, 0.285, 0.289]}, "uniaxial_stress_along_[1 0 0]": {"strain_%": [-1.0, 0.0, 1.0], "stress_GPa": [-1.54, 0.0, 1.56], "volume_change_per_unit_strain": 0.38, "lowest_form": {"mean_distance_from_Cl_to_its_3_nearest_Ga_Å": [2.377, 2.373, 2.37]}, "saddle": {"mean_distance_from_Cl_to_its_1_nearest_O_Å": [1.618, 1.619, 1.621]}, "barrier_eV": [0.348, 0.278, 0.21]}}, "run_times": ["r²SCAN relaxation and search for lower states of the perfect supercell, in the DFT code (170 atoms): 139 s on 8 vCPUs (AMD EPYC).", "r²SCAN relaxation and search for lower states, in the DFT code (171 atoms): 251 s on 8 vCPUs (AMD EPYC).", "r²SCAN relaxations and searches for lower states under strain of the perfect supercell, in the DFT code, 3 runs (170 atoms): 254 to 506 s each on 8 vCPUs (AMD EPYC).", "r²SCAN relaxations and searches for lower states under strain, in the DFT code (171 atoms): 1,076 s on 8 vCPUs (AMD EPYC).", "r²SCAN saddle search and search for lower states, in the DFT code (171 atoms): 1,014 s on 8 vCPUs (AMD EPYC).", "r²SCAN saddle searches and searches for lower states under strain, in the DFT code (171 atoms): 1,141 s on 8 vCPUs (AMD EPYC).", "HSE06 relaxation and search for lower states of the perfect supercell, in the DFT code (170 atoms): 29 s on one H200.", "HSE06 relaxation and search for lower states, in the DFT code (171 atoms): 39 s on one H100.", "HSE06 saddle search and search for lower states, in the DFT code (171 atoms): 32 s on one H200.", "PBEsol relaxation and search for lower states of the perfect supercell, in the DFT code (170 atoms): 99 s on 8 vCPUs (AMD EPYC).", "PBEsol relaxation and search for lower states, in the DFT code (171 atoms): 100 s on 8 vCPUs (AMD EPYC).", "PBEsol saddle search and search for lower states, in the DFT code (171 atoms): 96 s on 8 vCPUs (AMD EPYC)."]}